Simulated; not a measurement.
{"formula": "Rb4Mn3F10", "space_group": "I4/mmm", "property": "refractive index and optical absorption", "method": {"name": "r²SCAN+U by independent particles, moved to HSE06's gap, without excitons, local fields, phonons or spin–orbit coupling", "program": "dft", "known_error": "We have no test on magnets, and in our tests on 54 other crystals with direct gaps over 1.2 eV, it missed the refractive index measured below the gap by 3% on average."}, "notes": ["In a magnet one shift for all transitions is crude, and those within an ion's own shell, which colour many such crystals, are missing.", "The onsets share the error of HSE06's gap. We have no test on such salts of divalent manganese, and in our tests on ten ionic halides without moments, to which it gave 4 to 6 eV, HSE06 was 1.1 to 2.6 eV narrower than the measured band gap.", "The remaining notes are on the crystal's structure and ground state.", "In our tests on five chlorides and bromides, the gap in r²SCAN with a U was up to 1.5 eV too narrow. We have tested no fluoride, whose gap may be several eV too narrow.", "r²SCAN+U can choose the wrong magnetic order, or give one to a crystal that really has none."], "values": {"refractive_index_at_long_wavelengths": 1.49, "electronic_permittivity": 2.22, "refractive_index_at_589_nm": 1.5, "birefringence_at_long_wavelengths": 0.001, "birefringence_at_589_nm": 0.001, "abbe_number": 79, "onset_of_direct_absorption_at_1_per_μm_eV": 6.71, "onset_above_band_gap_eV": 1.51, "onset_of_direct_absorption_at_10_per_μm_eV": 7.74, "direct_absorption_at_589_nm_per_μm": 0, "efficiency_of_an_ideal_solar_cell_0.5_μm_thick_by_direct_absorption_percent": 0.0}, "structure": {"cell": {"a": 4.243, "c": 30.788}, "sites": [["Rb", "4e", 0, 0, 0.2969], ["Rb", "4e", 0, 0, 0.4315], ["Mn", "2a", 0, 0, 0], ["Mn", "4e", 0, 0, 0.1383], ["F", "4c", 0, 0.5, 0], ["F", "4e", 0, 0, 0.069], ["F", "4e", 0, 0, 0.2065], ["F", "8g", 0, 0.5, 0.1374]], "relaxed_in": "r²SCAN+U (U = 1.7 eV on Mn)", "starting_structure": "a calculated one from the Alexandria database"}, "ground_state": {"method": "r²SCAN+U", "program": "dft", "energy_above_hull_meV_per_atom": 0, "magnetic_order": "antiferromagnetic"}, "notes_on_the_results": {"notes": ["Every transition is moved up by 1.02 eV, which makes the least direct gap 5.29 eV, as in HSE06. The band gap in HSE06 is 5.19 eV, and without phonons nothing is absorbed between the two.", "The transition across r²SCAN+U's least direct gap is forbidden or nearly so: its Kane energy 2|p|²/m is under 0.01 eV. The first transition at that point whose mean Kane energy is 1 eV or more lies 2.95 eV higher.", "Direct absorption that is under 1 per μm, but can still matter in a thick piece, begins at the least direct gap of 5.29 eV.", "Up to 12 eV, the mean ε₂, smoothed by 0.1 eV, has peaks of 1.2 at 7.9 eV and 1.7 at 10.2 eV."]}, "run_times": {"this_property": ["HSE06 single point with band energies (34 atoms, 15 k-points, bands at 6 k-points, spin-polarised): 59 s on 32 vCPUs (AMD EPYC).", "r²SCAN+U single point with independent-particle optics (34 atoms, 80 k-points, 40-point k-mesh for the optics, 294 bands, k·p interpolation between the k-points, spin-polarised): 2.0 min on 16 vCPUs (Intel Xeon).", "r²SCAN+U single point with independent-particle optics (34 atoms, 80 k-points, 1 k-point for the optics, 93 empty bands, spin-polarised): 67 s on 16 vCPUs (AMD EPYC).", "Together these used 82 vCPU-minutes."]}}